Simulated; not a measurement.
{"formula": "Cu3Sn", "space_group": "Pmmn", "property": "dilute substitutional solute", "of": {"solute": "Pt"}, "method": {"name": "r²SCAN supercell, relaxed in a fixed cell and corrected for its strain", "program": "dft", "known_error": "In pure non-magnetic metals, plain r²SCAN missed 22 measured heats of solution by 0.13 eV on average and up to 0.5, 32 changes of volume by 0.6 Å³ and up to 3.8, with transition metals' the worst, and 18 bindings with a vacancy by 0.07 eV and up to 0.2, and all three heats at saturation were 0.3 to 0.7 eV too high; no compound was checked."}, "notes": ["One atom of Pt took the place of one of Cu or Sn in a supercell of 64 atoms that repeats every 10.2 Å, and the atoms were relaxed in the fixed cell. Each of three unlike sites was calculated.", "An element's sites are numbered in the order in which the structure lists them.", "The values leave out spin–orbit coupling.", "The remaining notes are on the crystal's structure and ground state.", "r²SCAN puts grey tin, the reference for Sn, about 0.1 eV per atom too far below white tin, the metal (against the real difference in Mehl et al., arXiv:2010.07168). So a metal's formation energy can be about 0.1 eV too high for each Sn atom, as our fit to measured intermetallics also finds, with a wide scatter. That changes its energy above the hull only where elemental Sn is a competing phase."], "caution": "The crystal's structure or ground state is in some doubt; see the notes after the results.", "values": {"replaces": "Cu", "site": ["Cu", "4e", 0.25, 0.503, 0.6553], "heat_of_solution_from_its_element_eV": -0.82, "chemical_potential_of_the_replaced_atom_for_that_heat_from_its_element_eV": 0.0, "heat_of_solution_at_saturation_eV": 0.49, "change_of_volume_Å3_per_solute_atom": 3.9}, "structure": {"origin_choice": 2, "cell": {"a": 4.288, "b": 5.46, "c": 4.792}, "sites": [["Cu", "2a", 0.25, 0.25, 0.201], ["Cu", "4e", 0.25, 0.503, 0.6553], ["Sn", "2b", 0.25, 0.75, 0.1578]], "relaxed_in": "r²SCAN", "starting_structure": "a calculated one from the Materials Project"}, "ground_state": {"method": "r²SCAN", "program": "dft", "energy_above_hull_meV_per_atom": 32, "magnetic_order": "none"}, "notes_on_the_results": {"notes": ["Its heat of solution on Cu2 is −0.82 eV, counted from fcc Pt (space group Fm-3m), so dissolving it gives off heat. By these energies the host lies above a mixture of other phases, and so can't grow in equilibrium. The conditions that those would set stand in for its growth, with a chemical potential, counted from the element at 0 K, of 0.00 eV for Cu. The heat would be −0.80 eV on Cu1 and −0.52 eV on Sn. At saturation the heat on Cu2 is 0.49 eV, with chemical potentials, counted from the elements at 0 K, of −1.32 eV for Pt and 0.00 eV for Cu, in equilibrium with elemental Cu, elemental Sn and solid PtSn₂ from the Materials Project. The higher the heat at saturation, the less dissolves. The host lies 32 meV per atom above its competing phases of other formulas, and is taken as level with them for the chemical potentials, which is a convention: setting them by the host and some of those phases could move a heat by many times that much.", "With the Pt on Cu2, relaxing moves the nearest atoms: 8 Cu by 0.05 Å outwards on average; 4 Sn by 0.02 Å outwards on average. The Pt ends 0.05 Å off the site, and as nearest neighbours has 8 Cu at 2.66 to 2.93 Å and 4 Sn at 2.71 to 2.78 Å. By the cell's stress and the host's bulk modulus, each atom of Pt would swell the crystal by 3.9 Å³, or 28% of a mean atom's volume. The Pt has next to no moment.", "On Cu1 the Pt would change the volume by +3.8 Å³, and has 8 Cu at 2.69 to 2.90 Å and 4 Sn at 2.72 to 2.75 Å. On Sn it would change the volume by −6.3 Å³, and has 12 Cu at 2.67 Å.", "No site between the atoms was calculated. Each cell was relaxed again after the Pt had been pushed 0.3 Å off its place, so that no symmetry could hold it. That gained no more than 0.02 eV. A lower form may still have been missed. Zero-point motion and the entropy of vibrations are left out.", "The remaining notes are on the crystal's structure and ground state.", "Another structure of this formula, one from the Materials Project in space group P6_3/mmc, lies 5 meV per atom below the crystal."]}, "run_times": {"this_property": ["Choice of a supercell: 2 s on 16 vCPUs (Intel Xeon).", "r²SCAN single point (8 atoms, 1,512 k-points): 27 s on 4 vCPUs (Intel Xeon 6975P-C).", "r²SCAN single point, 8 runs: from 12 s (8 atoms, 1,512 k-points) to 3.9 min (64 atoms, 189 k-points) on 16 vCPUs (AMD EPYC), summing to 17 min.", "r²SCAN relaxation in a fixed cell, 9 runs (64 atoms, 3×3×3 k-mesh): from 57 s (4 steps) to 2.6 min (5 steps) on 16 vCPUs (AMD EPYC), summing to 14 min.", "Together these used 8.2 vCPU-hours.", "Its runs, timed or not, include those on the perfect crystal, but not any shared ones behind its elements' energies and its competing phases."]}}